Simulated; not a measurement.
{"formula": "K3InCl6", "space_group": "P2_1/c", "property": "effective masses", "method": {"name": "r²SCAN+rVV10 without spin–orbit coupling or phonons, as the bare bands' conductivity masses, averaged over each edge's carriers at 300 K", "program": "The DFT code and BoltzTraP2 26.3.1", "known_error": "We have no test on bands as narrow as its holes', whose masses depend strongly on the functional, and whose real carriers often hop as small polarons, while in our tests the electrons' masses of 12 semiconductors were 8% off HSE06's."}, "notes": ["A carrier's mass is the harmonic mean over directions.", "The distance to the next band is the least at one k-point, among the states within 0.1 eV of the edge.", "A density-of-states mass gives the effective density of states at 300 K, and can lie under the conductivity mass where a band isn't parabolic.", "The remaining notes are on the crystal's structure and ground state.", "The gap of a halide in r²SCAN+rVV10 is typically 25 to 35% too narrow, by our tests."], "caution": "The crystal's structure or ground state is in some doubt; see the notes after the results.", "values": {"electron_mass_mₑ": 0.85, "electron_masses_by_direction_mₑ": {"at 2° from c": 0.68, "along b": 0.82, "at 2° from the normal to the bc plane": 1.2}, "electron_density_of_states_mass_mₑ": 0.8, "effective_density_of_conduction_states_at_300_K_per_cm3": 1.8e+19, "conduction_bottom_at": "Γ", "distance_to_the_next_conduction_band_eV": 0.37, "hole_mass_mₑ": 3.9, "hole_masses_by_direction_mₑ": {"at 10° from c": 2.8, "along b": 4.4, "at 10° from the normal to the bc plane": 5.6}, "hole_density_of_states_mass_mₑ": 3.5, "effective_density_of_valence_states_at_300_K_per_cm3": 1.6e+20, "valence_top_at": "Γ", "distance_to_the_next_valence_band_eV": 0.0}, "structure": {"cell": {"a": 12.704, "b": 7.592, "c": 12.062, "beta": 108.43}, "sites": [["K", "4e", 0.0934, 0.0579, 0.3543], ["K", "4e", 0.317, 0.5664, 0.2634], ["K", "4e", 0.3184, 0.0723, 0.1148], ["In", "2a", 0, 0, 0], ["In", "2d", 0.5, 0, 0.5], ["Cl", "4e", 0.0971, 0.2158, 0.5995], ["Cl", "4e", 0.122, 0.5007, 0.3749], ["Cl", "4e", 0.1349, 0.6781, 0.6566], ["Cl", "4e", 0.3469, 0.2111, 0.3923], ["Cl", "4e", 0.3475, 0.7061, 0.006], ["Cl", "4e", 0.4993, 0.6378, 0.8074]], "relaxed_in": "r²SCAN+rVV10", "starting_structure": "a measured one from the Crystallography Open Database"}, "ground_state": {"method": "r²SCAN+rVV10", "program": "dft", "energy_above_hull_meV_per_atom": 0, "magnetic_order": "none"}, "notes_on_the_results": {"notes": ["The remaining notes are on the crystal's structure and ground state.", "Learned potentials relaxed some other structures of this formula and put them higher, and DFT didn't calculate them, so one may still be lower."]}, "run_times": {"this_property": ["r²SCAN+rVV10 single point with band energies, 5 runs (40 atoms, 12 k-points): from 25 s (bands at 20 k-points) to 3.1 min (bands at 320 k-points) on 16 vCPUs (AMD EPYC), summing to 9.7 min.", "BoltzTraP2, band interpolation and Boltzmann transport (40 atoms, 18 bands, 391 irreducible k-points): 4 s on 4 vCPUs (AMD EPYC).", "Together these used 2.6 vCPU-hours."]}}